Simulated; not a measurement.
{"formula": "CsScMo2O8", "space_group": "P-3m1", "property": "quasiparticle band gap", "method": {"name": "G₀W₀ from r²SCAN, without phonons or spin–orbit coupling, but for the values that name the coupling", "program": "dft", "known_error": "In our tests on 47 oxides of early transition metals, G₀W₀ from r²SCAN was nearly always too wide: by 0.3 eV on average against ten band gaps, and by 1.2 against 37 edges of absorption. With Ti, V or Cr that is probably partly because our basis is incomplete."}, "notes": ["For the gap with spin–orbit coupling, each band edge is moved as the coupling moves it in r²SCAN.", "Excitons absorb light below this gap: by some tens of meV in a covalent semiconductor, by up to several tenths of an eV in an oxide, and by 1 to 4 eV where molecular ions or separate groups, such as NO₂⁻ or VO₄³⁻, hold them.", "The DFT code gives the quasiparticle levels, and our own scripts extrapolate them in plane waves and k-points and interpolate them onto a denser mesh of k-points."], "caution": "Some of these results are doubtful; see the notes after them.", "values": {"band_gap_eV": 6.41, "gap_type": "indirect, but nearly direct", "valence_top_at": "A", "conduction_bottom_at": "Γ", "least_direct_gap_eV": 6.42, "least_direct_gap_at": "Γ", "numerical_error_eV": 0.06, "quasiparticle_weight_at_valence_top": 0.75, "quasiparticle_weight_at_conduction_bottom": 0.79, "gap_between_the_same_states_in_r²SCAN_eV": 4.13, "gap_between_the_same_states_with_bare_exchange_eV": 14.7, "band_gap_with_spin_orbit_eV": 6.4, "least_direct_gap_with_spin_orbit_eV": 6.41}, "structure": {"cell": {"a": 5.837, "c": 8.083}, "sites": [["Cs", "1a", 0, 0, 0], ["Sc", "1b", 0, 0, 0.5], ["Mo", "2d", "1/3", "2/3", 0.2777], ["O", "2d", "1/3", "2/3", 0.0646], ["O", "6i", 0.1662, 0.8338, 0.3464]], "relaxed_in": "r²SCAN", "starting_structure": "a calculated one from the Materials Cloud three-dimensional crystals database, as copied in the data set Massive Atomic Diversity"}, "ground_state": {"method": "r²SCAN", "program": "dft", "energy_above_hull_meV_per_atom": 0, "band_gap_eV": 4.13, "magnetic_order": "none"}, "notes_on_the_results": {"notes": ["Other k-points, in another valley or along a flat band, lie so near an edge in energy that whether the gap is direct is too close to tell. Taken at face value, the valence band is 0.01 eV lower at Γ than at A.", "In r²SCAN the valence-band top is at Γ, where G₀W₀'s band is too near its own top to tell which is higher.", "On 36 k-points, with the screening and the empty bands cut off at 100 eV, G₀W₀'s gap is an unconverged 6.30 eV. Extrapolating the mesh, from 18 and 36 points, changes that by −0.02 eV. Extrapolating the basis, by runs with harder PAW files and cutoffs of up to 260 eV on a coarser mesh, and by a remainder that is fitted to higher cutoffs in small cells, changes it by +0.13 eV. The numerical error is about ±0.06 eV, mostly from the basis.", "Spin–orbit coupling changes r²SCAN's gap by under 0.02 eV."]}, "run_times": {"this_property": ["G₀W₀@r²SCAN quasiparticle energies with their ground state, 4 runs (12 atoms): from 7 s (4 k-points, 590 bands, 100 eV screening cutoff) to 33 s (4 k-points, 1,196 bands, 165 eV screening cutoff) on 4 vCPUs (AMD EPYC), summing to 77 s.", "G₀W₀@r²SCAN quasiparticle energies with their ground state, 2 runs (12 atoms): 16 s (36 k-points, 590 bands, 100 eV screening cutoff) and 29 s (4 k-points, 2,319 bands, 260 eV screening cutoff) on 16 vCPUs (AMD EPYC).", "r²SCAN single point with band energies (12 atoms, 48 k-points, bands at 8 k-points): 5 s on 4 vCPUs (AMD EPYC).", "r²SCAN+SOC single point with band energies (12 atoms, 48 k-points, with a search for the band edges over many further k-points): 17 s on 16 vCPUs (Intel Xeon).", "Together these used 22 vCPU-minutes."]}}